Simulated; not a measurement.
{"formula": "NiPdZn2", "space_group": "P4/mmm", "property": "Bader charges", "method": {"name": "r²SCAN, with Bader's analysis of the density", "program": "our DFT code", "known_error": "In our tests on over 100 crystals, our DFT code's and VASP's mean charges of an element differed by 0.01 e in the median, and by about 0.3 e at most, in perchlorates, where our DFT code's match a calculation with all the electrons."}, "notes": ["A Bader charge is not an oxidation state: in a salt it's usually smaller, and in an alloy it also counts how the atoms share the space.", "Our own script averages the atoms' charges, and gives any maximum of the density on a bond between two like atoms of a non-metal or metalloid to those atoms.", "Electrons between the atoms, as in an electride, count as an atom's unless the density has a maximum there."], "values": {"mean_charges_e": {"Ni": -0.15, "Pd": -0.57, "Zn": 0.36}, "mean_basin_volumes_Å3": {"Ni": 12.5, "Pd": 16.3, "Zn": 11.3}}, "structure": {"cell": {"a": 3.927, "c": 3.329}, "sites": [["Ni", "1a", 0, 0, 0], ["Pd", "1c", 0.5, 0.5, 0], ["Zn", "2e", 0, 0.5, 0.5]], "relaxed_in": "r²SCAN", "starting_structure": "a calculated one from the Alexandria database"}, "ground_state": {"method": "r²SCAN", "program": "our DFT code", "energy_above_hull_meV_per_atom": 37, "magnetic_order": "none"}, "run_times": {"this_property": ["Our DFT code, r²SCAN single point with Bader charges (4 atoms, 4,056 k-points): 36 s on 4 vCPUs (Intel Xeon)."]}}